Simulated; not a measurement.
{"formula": "LiY(BH4)4", "space_group": "P-42m", "property": "infrared spectrum", "method": {"name": "r²SCAN+rVV10, from the harmonic vibrations at Γ and the Born charges, with the response to a field in r²SCAN", "program": "dft", "known_error": "In our tests of r²SCAN on 200 measured infrared and Raman lines of 41 crystals, half of the frequencies were within 1.6% and nine in ten within 7%, soft ones worst, but no intensity was compared with a measurement."}, "notes": ["By symmetry, the optical modes are 9A1 + 6B1, seen in Raman spectra alone; 10B2 + 16E, seen in both Raman and infrared spectra; and 6A2, seen in neither.", "Only a few kinds of bond are examined in naming a mode's motion, so it may also stretch others.", "The lines are at their harmonic, transverse frequencies. Stability away from Γ wasn't calculated. Intensities are areas, averaged over directions and for a mole of the formula as it's written. A relative one has the largest as 100, and is null where symmetry forbids the line. Brackets give the direction of the field that is absorbed. Only the main shares of the kinetic energy are given.", "Harmonic stretches of bonds to H lie several per cent above the real ones.", "The remaining notes are on the crystal's structure and ground state.", "The gap in r²SCAN+rVV10 is typically 20 to 30% too narrow, by our tests."], "caution": "Some of these results are doubtful; see the notes after them.", "structure": {"cell": {"a": 6.128, "c": 5.538}, "sites": [["Li", "1a", 0, 0, 0], ["Y", "1d", 0.5, 0.5, 0], ["B", "4n", 0.2517, 0.2517, 0.2197], ["H", "4n", 0.131, 0.131, 0.3258], ["H", "4n", 0.2344, 0.2344, 0.9974], ["H", "8o", 0.2131, 0.4442, 0.2664]], "relaxed_in": "r²SCAN+rVV10", "starting_structure": "a calculated one from the Materials Project"}, "values": {"infrared_active_lines": 26, "strongest_line_cm-1": 2355, "its_intensity_km_per_mol": 682, "total_intensity_km_per_mol": 5349, "highest_polar_longitudinal_frequency_cm-1": 2579, "lines": [{"frequency_cm-1": 36, "symmetry": "A2", "relative_intensity": null, "raman_active": false, "kinetic_energy": "B 65%, H 35%", "motion": "shifts BH₄ groups"}, {"frequency_cm-1": 84, "symmetry": "E (⊥ c)", "relative_intensity": 0, "raman_active": true, "kinetic_energy": "B 54%, H 44%", "motion": "shifts BH₄ groups"}, {"frequency_cm-1": 119, "symmetry": "B2 (∥ c)", "relative_intensity": 0, "raman_active": true, "kinetic_energy": "B 31%, Li 28%, Y 27%"}, {"frequency_cm-1": 179, "symmetry": "B1", "relative_intensity": null, "raman_active": true, "kinetic_energy": "H 74%, B 26%", "motion": "turns BH₄ groups"}, {"frequency_cm-1": 180, "symmetry": "E (⊥ c)", "relative_intensity": 18, "raman_active": true, "kinetic_energy": "B 52%, H 27%, Y 21%", "motion": "shifts BH₄ groups"}, {"frequency_cm-1": 217, "symmetry": "A1", "relative_intensity": null, "raman_active": true, "kinetic_energy": "B 74%, H 26%", "motion": "shifts BH₄ groups"}, {"frequency_cm-1": 217, "symmetry": "E (⊥ c)", "relative_intensity": 0, "raman_active": true, "kinetic_energy": "H 78%, B 21%", "motion": "turns BH₄ groups"}, {"frequency_cm-1": 225, "symmetry": "B1", "relative_intensity": null, "raman_active": true, "kinetic_energy": "H 55%, B 45%", "motion": "shifts BH₄ groups"}, {"frequency_cm-1": 228, "symmetry": "A2", "relative_intensity": null, "raman_active": false, "kinetic_energy": "H 96%", "motion": "turns BH₄ groups"}, {"frequency_cm-1": 244, "symmetry": "B2 (∥ c)", "relative_intensity": 18, "raman_active": true, "kinetic_energy": "Li 67%, B 25%"}, {"frequency_cm-1": 301, "symmetry": "E (⊥ c)", "relative_intensity": 88, "raman_active": true, "kinetic_energy": "Li 91%"}, {"frequency_cm-1": 426, "symmetry": "B2 (∥ c)", "relative_intensity": 19, "raman_active": true, "kinetic_energy": "B 64%, H 23%", "motion": "shifts BH₄ groups"}, {"frequency_cm-1": 427, "symmetry": "E (⊥ c)", "relative_intensity": 97, "raman_active": true, "kinetic_energy": "B 60%, H 22%, Y 18%", "motion": "shifts BH₄ groups"}, {"frequency_cm-1": 458, "symmetry": "A2", "relative_intensity": null, "raman_active": false, "kinetic_energy": "H 93%", "motion": "turns BH₄ groups"}, {"frequency_cm-1": 474, "symmetry": "A1", "relative_intensity": null, "raman_active": true, "kinetic_energy": "B 78%, H 22%", "motion": "shifts BH₄ groups"}, {"frequency_cm-1": 476, "symmetry": "E (⊥ c)", "relative_intensity": 1, "raman_active": true, "kinetic_energy": "H 91%", "motion": "turns BH₄ groups"}, {"frequency_cm-1": 512, "symmetry": "B1", "relative_intensity": null, "raman_active": true, "kinetic_energy": "H 94%", "motion": "turns BH₄ groups"}, {"frequency_cm-1": 558, "symmetry": "E (⊥ c)", "relative_intensity": 5, "raman_active": true, "kinetic_energy": "H 96%", "motion": "turns BH₄ groups"}, {"frequency_cm-1": 582, "symmetry": "B2 (∥ c)", "relative_intensity": 0, "raman_active": true, "kinetic_energy": "H 96%", "motion": "turns BH₄ groups"}, {"frequency_cm-1": 611, "symmetry": "A1", "relative_intensity": null, "raman_active": true, "kinetic_energy": "H 97%", "motion": "turns BH₄ groups"}, {"frequency_cm-1": 1065, "symmetry": "A2", "relative_intensity": null, "raman_active": false, "kinetic_energy": "H 85%", "motion": "bends BH₄ groups"}, {"frequency_cm-1": 1071, "symmetry": "B1", "relative_intensity": null, "raman_active": true, "kinetic_energy": "H 86%", "motion": "bends BH₄ groups"}, {"frequency_cm-1": 1071, "symmetry": "E (⊥ c)", "relative_intensity": 2, "raman_active": true, "kinetic_energy": "H 86%", "motion": "bends BH₄ groups"}, {"frequency_cm-1": 1115, "symmetry": "E (⊥ c)", "relative_intensity": 2, "raman_active": true, "kinetic_energy": "H 85%", "motion": "bends BH₄ groups"}, {"frequency_cm-1": 1116, "symmetry": "A1", "relative_intensity": null, "raman_active": true, "kinetic_energy": "H 86%", "motion": "bends BH₄ groups"}, {"frequency_cm-1": 1131, "symmetry": "B2 (∥ c)", "relative_intensity": 6, "raman_active": true, "kinetic_energy": "H 85%", "motion": "bends BH₄ groups"}, {"frequency_cm-1": 1198, "symmetry": "B2 (∥ c)", "relative_intensity": 19, "raman_active": true, "kinetic_energy": "H 86%", "motion": "bends BH₄ groups"}, {"frequency_cm-1": 1204, "symmetry": "E (⊥ c)", "relative_intensity": 84, "raman_active": true, "kinetic_energy": "H 88%", "motion": "bends BH₄ groups"}, {"frequency_cm-1": 1233, "symmetry": "A2", "relative_intensity": null, "raman_active": false, "kinetic_energy": "H 100%", "motion": "bends BH₄ groups"}, {"frequency_cm-1": 1237, "symmetry": "A1", "relative_intensity": null, "raman_active": true, "kinetic_energy": "H 90%", "motion": "bends BH₄ groups"}, {"frequency_cm-1": 1251, "symmetry": "E (⊥ c)", "relative_intensity": 10, "raman_active": true, "kinetic_energy": "H 99%", "motion": "bends BH₄ groups"}, {"frequency_cm-1": 1265, "symmetry": "B1", "relative_intensity": null, "raman_active": true, "kinetic_energy": "H 100%", "motion": "bends BH₄ groups"}, {"frequency_cm-1": 1353, "symmetry": "E (⊥ c)", "relative_intensity": 47, "raman_active": true, "kinetic_energy": "H 98%", "motion": "bends BH₄ groups"}, {"frequency_cm-1": 1362, "symmetry": "B2 (∥ c)", "relative_intensity": 0, "raman_active": true, "kinetic_energy": "H 98%", "motion": "bends BH₄ groups"}, {"frequency_cm-1": 1371, "symmetry": "A1", "relative_intensity": null, "raman_active": true, "kinetic_energy": "H 98%", "motion": "bends BH₄ groups"}, {"frequency_cm-1": 2269, "symmetry": "E (⊥ c)", "relative_intensity": 3, "raman_active": true, "kinetic_energy": "H 95%", "motion": "stretches B–H"}, {"frequency_cm-1": 2276, "symmetry": "A1", "relative_intensity": null, "raman_active": true, "kinetic_energy": "H 95%", "motion": "stretches B–H"}, {"frequency_cm-1": 2276, "symmetry": "B2 (∥ c)", "relative_intensity": 91, "raman_active": true, "kinetic_energy": "H 96%", "motion": "stretches B–H"}, {"frequency_cm-1": 2330, "symmetry": "E (⊥ c)", "relative_intensity": 70, "raman_active": true, "kinetic_energy": "H 95%", "motion": "stretches B–H"}, {"frequency_cm-1": 2336, "symmetry": "B2 (∥ c)", "relative_intensity": 5, "raman_active": true, "kinetic_energy": "H 94%", "motion": "stretches B–H"}, {"frequency_cm-1": 2340, "symmetry": "A1", "relative_intensity": null, "raman_active": true, "kinetic_energy": "H 96%", "motion": "stretches B–H"}, {"frequency_cm-1": 2344, "symmetry": "A2", "relative_intensity": null, "raman_active": false, "kinetic_energy": "H 91%", "motion": "stretches B–H antisymmetrically"}, {"frequency_cm-1": 2355, "symmetry": "E (⊥ c)", "relative_intensity": 100, "raman_active": true, "kinetic_energy": "H 91%", "motion": "stretches B–H antisymmetrically"}, {"frequency_cm-1": 2366, "symmetry": "B1", "relative_intensity": null, "raman_active": true, "kinetic_energy": "H 91%", "motion": "stretches B–H antisymmetrically"}, {"frequency_cm-1": 2566, "symmetry": "E (⊥ c)", "relative_intensity": 90, "raman_active": true, "kinetic_energy": "H 91%", "motion": "stretches B–H antisymmetrically"}, {"frequency_cm-1": 2578, "symmetry": "B2 (∥ c)", "relative_intensity": 8, "raman_active": true, "kinetic_energy": "H 91%", "motion": "stretches B–H antisymmetrically"}, {"frequency_cm-1": 2587, "symmetry": "A1", "relative_intensity": null, "raman_active": true, "kinetic_energy": "H 91%", "motion": "stretches B–H antisymmetrically"}]}, "ground_state": {"method": "r²SCAN+rVV10", "program": "dft", "energy_above_hull_meV_per_atom": 15, "magnetic_order": "none"}, "notes_on_the_results": {"notes": ["The second strongest line, at 427 cm⁻¹, is 97% as strong as the strongest, so a small error could make them change places.", "The Born charges, as means over directions and each element's atoms, are 1.13 for Li, 2.73 for Y, 0.05 for B and −0.25 for H. A line's dipole needn't follow from the mean Born charges, since their principal values run from 0.73 to 1.33 for Li.", "The lowest vibration at Γ, at 36 cm⁻¹, is too near zero to tell whether the crystal would distort.", "The stiffness against its softest strain is too small, or too uncertain, to tell whether the structure is mechanically stable.", "The remaining notes are on the crystal's structure and ground state.", "The crystal's relaxation began in space group P-42c with 44 atoms in the primitive cell, and ended within 0.03 Å of the higher symmetry of space group P-42m."]}, "run_times": {"this_property": ["r²SCAN+rVV10 finite-difference Γ-point phonons with their ground state (22 atoms, 48 k-points): 29 s on 16 vCPUs (AMD EPYC).", "r²SCAN DFPT permittivity and Born charges with their ground state (22 atoms, 48 k-points, further k-points of its own for the field's response): 8 s on 16 vCPUs (AMD EPYC).", "Together these used 9.9 vCPU-minutes."]}}